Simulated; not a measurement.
{"series": "Responses to fields and strains: Wurtzites, in a cell of 48 formula units, as a film at 0% strain", "what_changes": "the host", "about": "These values are gathered from the members' own records, and the series may have further members that aren't given here. A pair of members is compared in the methods that have both. The methods disagree on it if two put it in opposite orders, each by more than any stated margin, and it's otherwise too close to tell if one is within that margin. Signs are counted likewise. A percentage is null where the mean size is within the margin. Agreement between methods doesn't show that they're right.", "quantities": [{"quantity": "the wurtzite phase's static permittivity along c", "methods_and_checks": [{"for": ["AlN"], "about": "DFT, for one domain at 0 K, from structures that the learned potential PET-MAD proposed. Each functional has its own relaxations. Against measurements, the static permittivity of stress-free cells in r²SCAN+rVV10 had errors of −35 to +15% (9 values) in AlN and its alloys."}, {"for": ["GaN"], "about": "DFT, for one domain at 0 K, from structures that the learned potential PET-MAD proposed. Each functional has its own relaxations. Against measurements, the static permittivity of stress-free cells in r²SCAN+rVV10 had errors of +0 to +1% (2 values) in GaN."}, {"for": ["ZnO"], "about": "DFT, for one domain at 0 K, from structures that the learned potential PET-MAD proposed. Each functional has its own relaxations. Against measurements, the static permittivity of stress-free cells in r²SCAN+rVV10 had errors of +12 to +18% (2 values) in ZnO and its alloys."}], "members": [{"member": "AlN", "r²SCAN+rVV10": 9.15, "r²SCAN": 9.17, "PBEsol": 9.8, "LDA": 9.53}, {"member": "GaN", "r²SCAN+rVV10": 10.54, "r²SCAN": 10.63, "PBEsol": 11.19, "LDA": 10.7}, {"member": "ZnO", "r²SCAN+rVV10": 9.52, "r²SCAN": 9.65, "PBEsol": 10.87, "LDA": 10.11}], "agreement": {"margin": 0.05, "all methods": {"on_each_member's_sign": {"agree": 3, "disagree": 0}, "on_each_pair's_order": {"agree": 3, "disagree": 0}}, "r²SCAN against r²SCAN+rVV10": {"on_each_member's_sign": {"agree": 3, "disagree": 0}, "on_each_pair's_order": {"agree": 3, "disagree": 0}, "mean_difference": 0.08, "mean_absolute_difference_as_percent_of_the_mean_size": 0.8, "mean_absolute_difference_in_changes_between_members_as_percent_of_their_mean_size": 7.9}, "PBEsol against r²SCAN+rVV10": {"on_each_member's_sign": {"agree": 3, "disagree": 0}, "on_each_pair's_order": {"agree": 3, "disagree": 0}, "mean_difference": 0.883, "mean_absolute_difference_as_percent_of_the_mean_size": 9.1, "mean_absolute_difference_in_changes_between_members_as_percent_of_their_mean_size": 50.4}, "LDA against r²SCAN+rVV10": {"on_each_member's_sign": {"agree": 3, "disagree": 0}, "on_each_pair's_order": {"agree": 3, "disagree": 0}, "mean_difference": 0.377, "mean_absolute_difference_as_percent_of_the_mean_size": 3.9, "mean_absolute_difference_in_changes_between_members_as_percent_of_their_mean_size": 30.9}}}, {"quantity": "the wurtzite phase's e33, in C/m²", "methods_and_checks": [{"for": ["AlN"], "about": "DFT, for one domain at 0 K, from structures that the learned potential PET-MAD proposed. Each functional has its own relaxations. Against measurements, the constants e of stress-free cells in r²SCAN+rVV10 had errors of −13 to +24% (14 values) in AlN and its alloys."}, {"for": ["GaN"], "about": "DFT, for one domain at 0 K, from structures that the learned potential PET-MAD proposed. Each functional has its own relaxations. This quantity wasn't checked against measurements in GaN."}, {"for": ["ZnO"], "about": "DFT, for one domain at 0 K, from structures that the learned potential PET-MAD proposed. Each functional has its own relaxations. Against measurements, the constants e of stress-free cells in r²SCAN+rVV10 had errors of +9 to +43% (3 values) in ZnO and its alloys."}], "members": [{"member": "AlN", "r²SCAN+rVV10": 1.51, "r²SCAN": 1.47, "PBEsol": 1.59, "LDA": 1.65}, {"member": "GaN", "r²SCAN+rVV10": 0.79, "r²SCAN": 0.73, "PBEsol": 0.75, "LDA": 0.81}, {"member": "ZnO", "r²SCAN+rVV10": 1.33, "r²SCAN": 1.26, "PBEsol": 1.24, "LDA": 1.32}], "agreement": {"margin": 0.015, "all methods": {"on_each_member's_sign": {"agree": 3, "disagree": 0}, "on_each_pair's_order": {"agree": 3, "disagree": 0}}, "r²SCAN against r²SCAN+rVV10": {"on_each_member's_sign": {"agree": 3, "disagree": 0}, "on_each_pair's_order": {"agree": 3, "disagree": 0}, "mean_difference": -0.0567, "mean_absolute_difference_as_percent_of_the_mean_size": 4.7, "mean_absolute_difference_in_changes_between_members_as_percent_of_their_mean_size": 4.2}, "PBEsol against r²SCAN+rVV10": {"on_each_member's_sign": {"agree": 3, "disagree": 0}, "on_each_pair's_order": {"agree": 3, "disagree": 0}, "mean_difference": -0.0167, "mean_absolute_difference_as_percent_of_the_mean_size": 5.8, "mean_absolute_difference_in_changes_between_members_as_percent_of_their_mean_size": 23.6}, "LDA against r²SCAN+rVV10": {"on_each_member's_sign": {"agree": 3, "disagree": 0}, "on_each_pair's_order": {"agree": 3, "disagree": 0}, "mean_difference": 0.05, "mean_absolute_difference_as_percent_of_the_mean_size": 4.7, "mean_absolute_difference_in_changes_between_members_as_percent_of_their_mean_size": 20.8}}}, {"quantity": "the wurtzite phase's d33 with its plane clamped, in pm/V", "methods_and_checks": [{"for": ["AlN"], "about": "DFT, for one domain at 0 K, from structures that the learned potential PET-MAD proposed. Each functional has its own relaxations. Against measurements, the constants d of stress-free cells in r²SCAN+rVV10 had errors of −22 to +28% (9 values) in AlN and its alloys."}, {"for": ["GaN"], "about": "DFT, for one domain at 0 K, from structures that the learned potential PET-MAD proposed. Each functional has its own relaxations. This quantity wasn't checked against measurements in GaN."}, {"for": ["ZnO"], "about": "DFT, for one domain at 0 K, from structures that the learned potential PET-MAD proposed. Each functional has its own relaxations. Against measurements, the constants d of stress-free cells in r²SCAN+rVV10 had errors of +71 to +122% (2 values) in ZnO and its alloys."}], "members": [{"member": "AlN", "r²SCAN+rVV10": 3.93, "r²SCAN": 3.82, "PBEsol": 4.48, "LDA": 4.44}, {"member": "GaN", "r²SCAN+rVV10": 1.96, "r²SCAN": 1.82, "PBEsol": 1.96, "LDA": 1.98}, {"member": "ZnO", "r²SCAN+rVV10": 5.95, "r²SCAN": 5.7, "PBEsol": 5.74, "LDA": 5.52}], "agreement": {"margin": 0.05, "all methods": {"on_each_member's_sign": {"agree": 3, "disagree": 0}, "on_each_pair's_order": {"agree": 3, "disagree": 0}}, "r²SCAN against r²SCAN+rVV10": {"on_each_member's_sign": {"agree": 3, "disagree": 0}, "on_each_pair's_order": {"agree": 3, "disagree": 0}, "mean_difference": -0.167, "mean_absolute_difference_as_percent_of_the_mean_size": 4.2, "mean_absolute_difference_in_changes_between_members_as_percent_of_their_mean_size": 3.5}, "PBEsol against r²SCAN+rVV10": {"on_each_member's_sign": {"agree": 3, "disagree": 0}, "on_each_pair's_order": {"agree": 3, "disagree": 0}, "mean_difference": 0.113, "mean_absolute_difference_as_percent_of_the_mean_size": 6.4, "mean_absolute_difference_in_changes_between_members_as_percent_of_their_mean_size": 19.0}, "LDA against r²SCAN+rVV10": {"on_each_member's_sign": {"agree": 3, "disagree": 0}, "on_each_pair's_order": {"agree": 3, "disagree": 0}, "mean_difference": 0.0333, "mean_absolute_difference_as_percent_of_the_mean_size": 8.1, "mean_absolute_difference_in_changes_between_members_as_percent_of_their_mean_size": 23.6}}}, {"quantity": "the wurtzite phase's thickness coupling kt², in %", "methods_and_checks": [{"for": ["AlN"], "about": "DFT, for one domain at 0 K, from structures that the learned potential PET-MAD proposed. Each functional has its own relaxations. Against measurements, the coupling of stress-free cells in r²SCAN+rVV10 had errors of −4 to +94% (7 values) in AlN and its alloys."}, {"for": ["GaN"], "about": "DFT, for one domain at 0 K, from structures that the learned potential PET-MAD proposed. Each functional has its own relaxations. This quantity wasn't checked against measurements in GaN."}, {"for": ["ZnO"], "about": "DFT, for one domain at 0 K, from structures that the learned potential PET-MAD proposed. Each functional has its own relaxations. This quantity wasn't checked against measurements in ZnO."}], "members": [{"member": "AlN", "r²SCAN+rVV10": 6.8, "r²SCAN": 6.5, "PBEsol": 7.6, "LDA": 8.0}, {"member": "GaN", "r²SCAN+rVV10": 1.6, "r²SCAN": 1.4, "PBEsol": 1.5, "LDA": 1.7}, {"member": "ZnO", "r²SCAN+rVV10": 8.6, "r²SCAN": 7.8, "PBEsol": 6.9, "LDA": 7.5}], "agreement": {"margin": 0.15, "all methods": {"on_each_member's_sign": {"agree": 3, "disagree": 0}, "on_each_pair's_order": {"agree": 2, "disagree": 1}}, "r²SCAN against r²SCAN+rVV10": {"on_each_member's_sign": {"agree": 3, "disagree": 0}, "on_each_pair's_order": {"agree": 3, "disagree": 0}, "mean_difference": -0.433, "mean_absolute_difference_as_percent_of_the_mean_size": 7.6, "mean_absolute_difference_in_changes_between_members_as_percent_of_their_mean_size": 8.6}, "PBEsol against r²SCAN+rVV10": {"on_each_member's_sign": {"agree": 3, "disagree": 0}, "on_each_pair's_order": {"agree": 2, "disagree": 1}, "mean_difference": -0.333, "mean_absolute_difference_as_percent_of_the_mean_size": 15.3, "mean_absolute_difference_in_changes_between_members_as_percent_of_their_mean_size": 35.7}, "LDA against r²SCAN+rVV10": {"on_each_member's_sign": {"agree": 3, "disagree": 0}, "on_each_pair's_order": {"agree": 2, "disagree": 1}, "mean_difference": 0.0667, "mean_absolute_difference_as_percent_of_the_mean_size": 14.1, "mean_absolute_difference_in_changes_between_members_as_percent_of_their_mean_size": 32.9}}}, {"quantity": "the wurtzite phase's C33, in GPa", "methods_and_checks": [{"for": ["AlN"], "about": "DFT, for one domain at 0 K, from structures that the learned potential PET-MAD proposed. Each functional has its own relaxations. Against measurements, the stiffness of stress-free cells in r²SCAN+rVV10 had errors of −16 to +14% (19 values) in AlN and its alloys."}, {"for": ["GaN"], "about": "DFT, for one domain at 0 K, from structures that the learned potential PET-MAD proposed. Each functional has its own relaxations. Against measurements, the stiffness of stress-free cells in r²SCAN+rVV10 had errors of −2 to +5% (5 values) in GaN."}, {"for": ["ZnO"], "about": "DFT, for one domain at 0 K, from structures that the learned potential PET-MAD proposed. Each functional has its own relaxations. Against measurements, the stiffness of stress-free cells in r²SCAN+rVV10 had errors of −19 to +14% (5 values) in ZnO and its alloys."}], "members": [{"member": "AlN", "r²SCAN+rVV10": 384.0, "r²SCAN": 384.0, "PBEsol": 354.0, "LDA": 371.0}, {"member": "GaN", "r²SCAN+rVV10": 404.0, "r²SCAN": 399.0, "PBEsol": 382.0, "LDA": 409.0}, {"member": "ZnO", "r²SCAN+rVV10": 223.0, "r²SCAN": 221.0, "PBEsol": 217.0, "LDA": 239.0}], "agreement": {"margin": 1.5, "all methods": {"on_each_member's_sign": {"agree": 3, "disagree": 0}, "on_each_pair's_order": {"agree": 3, "disagree": 0}}, "r²SCAN against r²SCAN+rVV10": {"on_each_member's_sign": {"agree": 3, "disagree": 0}, "on_each_pair's_order": {"agree": 3, "disagree": 0}, "mean_difference": -2.33, "mean_absolute_difference_as_percent_of_the_mean_size": 0.7, "mean_absolute_difference_in_changes_between_members_as_percent_of_their_mean_size": 2.8}, "PBEsol against r²SCAN+rVV10": {"on_each_member's_sign": {"agree": 3, "disagree": 0}, "on_each_pair's_order": {"agree": 3, "disagree": 0}, "mean_difference": -19.3, "mean_absolute_difference_as_percent_of_the_mean_size": 5.7, "mean_absolute_difference_in_changes_between_members_as_percent_of_their_mean_size": 13.3}, "LDA against r²SCAN+rVV10": {"on_each_member's_sign": {"agree": 3, "disagree": 0}, "on_each_pair's_order": {"agree": 3, "disagree": 0}, "mean_difference": 2.67, "mean_absolute_difference_as_percent_of_the_mean_size": 3.4, "mean_absolute_difference_in_changes_between_members_as_percent_of_their_mean_size": 16.0}}}]}